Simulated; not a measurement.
{"formula": "Cu(H2PO2)2", "space_group": "P2_1/c", "property": "one free layer's structure and bands, and the energy to peel it off the crystal", "method": {"name": "r²SCAN+rVV10, with HSE06 for the gap that is marked so", "program": "dft", "known_error": "Layers with moments or a Hubbard U are all but untested against measurement, and in our tests of r²SCAN+rVV10 on others its exfoliation energies lay within the wide scatter of measurements for three crystals and 35% under the one measurement for a fourth, the gaps of 11 monolayers were on average a fifth narrower than tunnelling spectra give on a substrate (which itself narrows them), and the ionisation energies of three dichalcogenides were within 0.15 eV of the usual values on a substrate, so that with the narrow gaps their affinities came out 0.4 to 0.6 eV too large, while wide-gap BN's ionisation energy was 1.5 eV too small. Those tests were all without HSE06."}, "notes": ["X lies along the layer's a, and Y along its b.", "The layer's values leave out spin–orbit coupling.", "The free layer keeps the order of spins that it has within the crystal, and no other was tried.", "The shortest contact between the crystal's layers is H–O.", "The layer was relaxed with about 14 Å of vacuum between its images, keeping its symmetry, and wasn't tested for distortions or unstable vibrations. Its cell is converged to about 0.3% by its stress, with any steps made between relaxations in fixed cells.", "The space group and the ground state are the bulk crystal's, as are the sizes of the errors in the later notes, though their warnings about the method hold for the layer too.", "The remaining notes are on the crystal's structure and ground state.", "r²SCAN binds monovalent Cu in oxides too weakly against divalent Cu and the metal, by about 0.1 eV for each Cu atom in our test against measurement. So it makes Cu₂O unstable against CuO and Cu, though the real one is stable.", "Without a U, the gap in r²SCAN+rVV10 of a compound with moments on an open d shell can be several times too narrow.", "r²SCAN+rVV10 can choose the wrong magnetic order, or give one to a crystal that really has none."], "caution": "Some of these results are doubtful; see the notes after them.", "structure": {"free_layer": {"layer_group_in_its_standard_setting": "p2_1/b11", "cell": {"a": 5.26, "b": 6.147, "gamma": 90.0}, "columns": ["element", "x", "y", "height_Å", "moment_within_its_sphere_μB"], "atoms": [["Cu", 0.0, 0.0, 0.0, 0.72], ["Cu", 0.5, 0.5, 0.0, 0.72], ["H", 0.0172, 0.2749, -3.037, 0.0], ["H", 0.4828, 0.7749, -3.037, 0.0], ["H", 0.5787, 0.0919, -2.094, 0.01], ["H", 0.9213, 0.5919, -2.094, 0.01], ["H", 0.0787, 0.4081, 2.094, 0.01], ["H", 0.4213, 0.9081, 2.094, 0.01], ["H", 0.5172, 0.2251, 3.037, 0.0], ["H", 0.9828, 0.7251, 3.037, 0.0], ["P", 0.0456, 0.3944, -1.845, 0.0], ["P", 0.4544, 0.8944, -1.845, 0.0], ["P", 0.5456, 0.1056, 1.845, 0.0], ["P", 0.9544, 0.6056, 1.845, 0.0], ["O", 0.1713, 0.9332, -1.668, 0.05], ["O", 0.3287, 0.4332, -1.668, 0.05], ["O", 0.6005, 0.7853, -0.712, 0.05], ["O", 0.8995, 0.2853, -0.712, 0.05], ["O", 0.1005, 0.7147, 0.712, 0.05], ["O", 0.3995, 0.2147, 0.712, 0.05], ["O", 0.6713, 0.5668, 1.668, 0.05], ["O", 0.8287, 0.0668, 1.668, 0.05]], "relaxed_in": "r²SCAN+rVV10"}, "bulk_crystal": {"cell": {"a": 7.049, "b": 5.26, "c": 6.147, "beta": 98.06}, "sites": [["Cu", "2a", 0, 0, 0], ["H", "4e", 0.3037, 0.083, 0.4605], ["H", "4e", 0.4357, 0.5196, 0.2988], ["P", "4e", 0.2655, 0.5442, 0.1506], ["O", "4e", 0.1023, 0.1024, 0.7317], ["O", "4e", 0.238, 0.6736, 0.6033]], "relaxed_in": "r²SCAN+rVV10", "starting_structure": "a measured one from the Crystallography Open Database"}}, "values": {"exfoliation_energy_meV_per_Å2": 15.8, "exfoliation_energy_meV_per_atom": 23, "layer_band_gap_eV": 1.88, "layer_gap_is_direct": true, "layer_valence_top_at": "a point 0.6 of the way from Γ to X", "layer_conduction_bottom_at": "a point 0.6 of the way from Γ to X", "layer_band_gap_hse06_eV": 4.29, "layer_ionisation_energy_eV": 5.57, "layer_electron_affinity_eV": 3.68, "layer_magnetic_order": "ferromagnetic", "layer_net_moment_μB_per_formula_unit": 1.0, "layer_thickness_between_outermost_nuclei_Å": 6.07, "layer_strain_when_freed_percent": 0.0, "layer_spacing_in_the_crystal_Å": 6.98, "shortest_contact_between_layers_Å": 2.51}, "ground_state": {"method": "r²SCAN+rVV10", "program": "dft", "energy_above_hull_meV_per_atom": 176, "magnetic_order": "ferromagnetic", "kind_of_order_is_decided_in_this_method": false}, "notes_on_the_results": {"notes": ["Where the edges lie is less sure than the gap, since other valleys may come close.", "In HSE06, by the DFT code, at the same positions and without spin–orbit coupling, the layer's gap is 4.29 eV. The crystal's gap in HSE06 is 4.21 eV.", "The remaining notes are on the crystal's structure and ground state.", "The magnetic order is undecided, since the lowest states are too close to rank with confidence."]}, "run_times": {"this_property": ["r²SCAN+rVV10 single point, 12 runs (22 atoms, spin-polarised): from 7 s (80 k-points) to 14 s (20 k-points, cell with vacuum) on 16 vCPUs (AMD EPYC), summing to 2.0 min.", "r²SCAN+rVV10 relaxation in a fixed cell, 4 runs (22 atoms, spin-polarised): from 14 s to 16 s (both of those: 80 k-points, 6 steps) on 16 vCPUs (AMD EPYC), summing to 60 s.", "r²SCAN+rVV10 single point with band energies, 2 runs (22 atoms, 20 k-points, spin-polarised, cell with vacuum): 19 s (bands at 24 k-points) and 27 s (bands at 61 k-points) on 16 vCPUs (AMD EPYC).", "HSE06 single point with band energies (22 atoms, 12 k-points, bands at 6 k-points, spin-polarised, cell with vacuum): 28 s on 32 vCPUs (AMD EPYC).", "HSE06 single point with band energies (22 atoms, 36 k-points, bands at 5 k-points, spin-polarised): 38 s on 16 vCPUs (AMD EPYC).", "Together these used 85 vCPU-minutes."]}}